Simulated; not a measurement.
{"formula": "RbScGeSe3", "space_group": "P2_1/m", "property": "band gap", "method": {"name": "HSE06, without phonons or spin–orbit coupling, but for the values that name the coupling", "program": "dft", "known_error": "In our tests on 150 semiconductors to which it gave 1 to 4 eV, HSE06 missed the measured gap by 0.3 eV on average, and was up to about 1 eV too narrow in ionic ones."}, "notes": ["HSE06's band edges were sought on its k-mesh, at points where the ground state's bands lie at or near their edges, and where its own levels pointed to a narrower gap. So a place that symmetry doesn't fix is usually taken from those bands, and is only rough.", "Coordinates of k are in the reciprocal axes of the conventional cell."], "values": {"band_gap_eV": 1.55, "gap_type": "indirect", "valence_top_at": "near k = (0.47, 0.08, −0.46)", "conduction_bottom_at": "Γ", "least_direct_gap_eV": 1.59, "least_direct_gap_at": "Γ", "band_gap_with_spin_orbit_eV": 1.53}, "structure": {"cell": {"a": 8.657, "b": 3.894, "c": 10.788, "beta": 111.7}, "sites": [["Rb", "2e", 0.2246, 0.25, 0.2715], ["Sc", "2e", 0.6282, 0.25, 0.1537], ["Ge", "2e", 0.1284, 0.25, 0.5581], ["Se", "2e", 0.1309, 0.25, 0.7846], ["Se", "2e", 0.6013, 0.25, 0.8998], ["Se", "2e", 0.6635, 0.25, 0.4185]], "relaxed_in": "r²SCAN+rVV10", "starting_structure": "a calculated one from the Open Quantum Materials Database"}, "ground_state": {"method": "r²SCAN+rVV10", "program": "dft", "energy_above_hull_meV_per_atom": 5, "band_gap_eV": 1.23, "magnetic_order": "none"}, "notes_on_the_results": {"notes": ["The gap with spin–orbit coupling is HSE06's, less the 0.02 eV that the coupling takes from the gap in r²SCAN on this structure."]}, "run_times": {"this_property": ["HSE06 single point with band energies (12 atoms, 48 k-points, bands at 4 k-points): 20 s on 16 vCPUs (AMD EPYC).", "r²SCAN single point, 2 runs (12 atoms): 9 s (30 k-points) and 38 s (120 k-points) on 4 vCPUs (Intel Xeon).", "r²SCAN single point with band energies (12 atoms, 30 k-points, bands at 69 k-points): 19 s on 16 vCPUs (Intel Xeon).", "r²SCAN single point with band energies, 2 runs (12 atoms, 30 k-points): 17 s (bands at 24 k-points) and 33 s (bands at 26 k-points) on 4 vCPUs (Intel Xeon).", "r²SCAN+SOC single point with band energies (12 atoms, 30 k-points, with a search for the band edges over many further k-points): 35 s on 16 vCPUs (Intel Xeon).", "Together these used 26 vCPU-minutes.", "Of these, the runs added for a study of the band edges with spin–orbit coupling (methods run: r²SCAN, r²SCAN+SOC) used 21 vCPU-minutes.", "A calculation may also rest on runs that weren't added for it."]}}